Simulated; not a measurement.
{"formula": "Ti2PdCu3", "space_group": "C2/c", "property": "Bader charges", "method": {"name": "r²SCAN, with Bader's analysis of the density", "program": "our DFT code", "known_error": "In our tests on over 100 crystals, our DFT code's and VASP's mean charges of an element differed by 0.01 e in the median, and by about 0.3 e at most, in perchlorates, where our DFT code's match a calculation with all the electrons."}, "notes": ["A Bader charge is not an oxidation state: in a salt it's usually smaller, and in an alloy it also counts how the atoms share the space.", "Our own script averages the atoms' charges, and gives any maximum of the density on a bond between two like atoms of a non-metal or metalloid to those atoms.", "Electrons between the atoms, as in an electride, count as an atom's unless the density has a maximum there."], "caution": "The crystal's structure or ground state is in some doubt; see the notes after the results.", "values": {"mean_charges_e": {"Ti": 1.24, "Pd": -1.05, "Cu": -0.48}, "mean_basin_volumes_Å3": {"Ti": 10.6, "Pd": 18.8, "Cu": 13.9}}, "structure": {"cell": {"a": 6.704, "b": 7.403, "c": 6.703, "beta": 100.64}, "sites": [["Ti", "8f", 0.1264, 0.2448, 0.123], ["Pd", "4e", 0, 0.9157, 0.25], ["Cu", "4e", 0, 0.5729, 0.25], ["Cu", "8f", 0.2365, 0.412, 0.5]], "relaxed_in": "r²SCAN", "starting_structure": "a calculated one from the Alexandria database"}, "ground_state": {"method": "r²SCAN", "program": "our DFT code", "energy_above_hull_meV_per_atom": 79, "magnetic_order": "antiferromagnetic"}, "notes_on_the_results": {"notes": ["The remaining notes are on the crystal's structure and ground state.", "DFT often gives a metal weak moments that the real one lacks, so this one's may not be real."]}, "run_times": {"this_property": ["Our DFT code, r²SCAN single point with Bader charges (12 atoms, 600 k-points, spin-polarised): 2.6 min on 16 vCPUs (Intel Xeon)."]}}